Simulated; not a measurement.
{"formula": "YIr2O6", "space_group": "P-31m", "property": "Bader charges", "method": {"name": "r²SCAN, with Bader's analysis of the density", "program": "our DFT code", "known_error": "In our tests on over 100 crystals, our DFT code's and VASP's mean charges of an element differed by 0.01 e in the median, and by about 0.3 e at most, in perchlorates, where our DFT code's match a calculation with all the electrons."}, "notes": ["A Bader charge is not an oxidation state: in a salt it's usually smaller, and in an alloy it also counts how the atoms share the space.", "Our own script averages the atoms' charges, and gives any maximum of the density on a bond between two like atoms of a non-metal or metalloid to those atoms.", "The values leave out spin–orbit coupling.", "The remaining notes are on the crystal's structure and ground state.", "The ground state's two gaps alone don't show whether spin–orbit coupling has inverted the bands.", "With spin–orbit coupling a gap in r²SCAN is usually too narrow, unless the bands are inverted, so it needn't be nearer the real one than the gap without.", "The magnetic orders were compared without spin–orbit coupling, which is strong on Ir, and can change which is lowest.", "r²SCAN can choose the wrong magnetic order, or give one to a crystal that really has none."], "caution": "The crystal's structure or ground state is in some doubt; see the notes after the results.", "structure": {"cell": {"a": 5.205, "c": 4.779}, "sites": [["Y", "1a", 0, 0, 0], ["Ir", "2d", "1/3", "2/3", 0.5], ["O", "6k", 0.3583, 0, 0.2785]], "relaxed_in": "r²SCAN", "starting_structure": "a calculated one from the Alexandria database"}, "values": {"mean_charges_e": {"Y": 2.33, "Ir": 1.92, "O": -1.03}, "mean_basin_volumes_Å3": {"Y": 12.9, "Ir": 11.8, "O": 12.6}}, "ground_state": {"method": "r²SCAN", "program": "our DFT code", "energy_above_hull_meV_per_atom": 70, "magnetic_order": "antiferromagnetic"}, "notes_on_the_results": {"notes": ["The remaining notes are on the crystal's structure and ground state.", "Without a U, the gap in r²SCAN of a compound with moments on an open d shell can be several times too narrow."]}, "run_times": {"this_property": ["Our DFT code, r²SCAN single point with Bader charges (18 atoms, 600 k-points, spin-polarised): 18 s on 16 vCPUs (AMD EPYC)."]}}